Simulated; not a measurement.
{"film": "amorphous TiO₂", "guest": "Fe", "charge": "+3", "method": "Plane-wave PAW DFT in our DFT code, at Γ, in fixed periodic cells with one added atom of the guest. Many starts were proposed by a learned potential, and r²SCAN found every structure here, with a cutoff of 330 eV, coarse grids and a held total spin. Energies are single points at those structures, with a free spin and the program's search for lower electronic states, in r²SCAN, r²SCAN+rVV10 and PBEsol at 570 eV, and in HSE06 and DD-PBE0 at 510 eV. (The cutoffs are smooth, and the program's warnings quote their upper ends, 10% higher.) Another method may prefer another site, spin or path than r²SCAN's. DD-PBE0 is PBE0 with 1/ε∞ of exact exchange, here 0.18. A full shell with a wide gap was tested for a magnetic state only in r²SCAN. There is no spin–orbit coupling, and no thermal or zero-point term. A cell's highest filled and lowest empty Kohn–Sham levels are given where they lie at the guest, shifted for its images, which can put them outside the gap.", "cells": "The film is modelled by 6 periodic cells, with no surface, which were chosen from 8 for a low energy and a wide gap. First the learned potential PET-MAD-S 1.6 quenched them from the melt at a median rate of about 50 K/ps, with springs to keep hot anions from pairing. r²SCAN, in an earlier build of our DFT code, then aged each by keeping whichever of over 100 local disturbances lowered it, and r²SCAN+rVV10 relaxed it to zero stress. This record uses 3 of them.", "check_against_measurements": "This film and charge haven't been checked. In the method's main check, which it missed, singly charged ions' barriers in SiO₂ and As₂Se₃ were about a quarter too low. Six looser comparisons were from 56% too low to 31% too high, and four disputed or doubtful measurements were missed by factors of 2 to 9.", "known_errors": "Cells' barriers scatter by a median 21% of their mean. A missed chain leaves a barrier too high, and a missed site too low. Searched twice as hard from another seed, 11 barriers under 2.8 eV moved by a mean of 7% (37% at worst). Higher ones are usually too high: 11 moved by a mean of 12% (39% at worst), mostly downwards. The RPA, at r²SCAN's structures, differed from 113 full shells' barriers by a mean of 4%, and VASP's r²SCAN from 14 barriers by 1%. In cells four times as large, 9 barriers at charge +1 moved by a mean of 1.4%, and 3 other saddles weren't found again. Real films have rarer and deeper traps, and other defects, than a few small cells do.", "film_alone": {"atoms_in_a_cell": {"O": 72, "Ti": 36}, "density_g_per_cm3": 3.83, "r²SCAN_permittivity_at_Γ_as_a_median_of_three_cells": {"static": 33.0, "optical": 5.44}, "gap_at_Γ_eV": {"r²SCAN": 3.01, "r²SCAN+rVV10": 3.01, "PBEsol": 2.63, "HSE06": 4.2, "DD-PBE0": 4.3}}, "definitions": "A cell's barrier is the highest top on the lowest chain of hops found that takes the guest from its lowest site to a site at least 10 Å away, and counts from the lowest site. The search, in r²SCAN, pulled the guest from the low sites in many directions, ran elastic bands between some of them, converged the saddles that mattered, and relaxed to both sides of each. The other methods were run only at the first site and r²SCAN's one or two highest tops, so they can miss their own highest. It's that atom's own barrier, with no field and no other defect. The charge is the whole cell's, and the barrier has no correction for its images. The film's strain energy is that of its atoms as they stand, with the guest taken away, over the untouched film. Its lasting change compares the last site with the first, each emptied and relaxed. Two of the film's atoms count as bonded up to 0.33 Å over their covalent radii's sum, unless both are Si, Ge, B or P and they share two or more N, O or C neighbours. A bond is listed as broken or made only if their distance also changes by over 0.5 Å, and a metal's contacts with metals, Si or Ge aren't listed.", "this_charge's_mean_energy_over_the_stablest_at_mid-gap_eV": {"r²SCAN": 0.0, "HSE06": 0.0}, "mean_barrier_eV": {"r²SCAN": 2.23, "r²SCAN+rVV10": 2.25, "PBEsol": 2.03, "HSE06": 2.36, "DD-PBE0": 2.25}, "methods_spread_percent_of_r²SCAN's": 15, "methods_agree_on_the_cells'_order": false, "rates": {"about": "log₁₀ of the rate a second of such a move, from each method's mean barrier, with an assumed prefactor of 10¹³ a second, no field, and the film and the charge unchanged. An error of 0.2 eV is 1.5 powers of ten at 400 °C.", "100 °C": {"r²SCAN": -17.1, "r²SCAN+rVV10": -17.4, "PBEsol": -14.4, "HSE06": -18.9, "DD-PBE0": -17.4, "r²SCAN's_slowest_and_fastest_cells": [-18.6, -15.7]}, "400 °C": {"r²SCAN": -3.7, "r²SCAN+rVV10": -3.8, "PBEsol": -2.2, "HSE06": -4.7, "DD-PBE0": -3.8, "r²SCAN's_slowest_and_fastest_cells": [-4.5, -2.9]}}, "by_cell": {"cell 1": {"search": "7 paths that a learned potential proposed, 417 pulls and 22 bands met 171 sites and 51 converged saddles, in 15,916 force calls, of which the last 3,929 gained little or nothing.", "barrier_eV": {"r²SCAN": 2.12, "r²SCAN+rVV10": 2.14, "PBEsol": 1.86, "HSE06": 2.13, "DD-PBE0": 2.08}, "r²SCAN": {"lowest_site": {"film's_bonds_changed": {"broken": {"Ti–O": 3}, "made": {"Ti–O": 5}}, "neighbours_Å": "O 1.84, O 1.89, O 1.97, O 2.02, O 2.06", "guest's_Bader_charge_e": 1.84, "cell's_moment_μB": 5.0, "guest's_Hirshfeld_moment_μB": 4.02, "highest_filled_level": {"over_the_film's_valence_edge_eV": 0.45, "share_on_the_guest": 0.31}, "lowest_empty_level": {"over_the_film's_valence_edge_eV": 2.2, "share_on_the_guest": 0.67}, "film's_strain_energy_eV": 3.8, "atoms_within_3.6_Å_of_the_guest_xyz": "O -1.15 1.39 -0.37; O 0.70 -0.94 -1.48; O -0.79 -0.53 1.73; O 1.35 1.50 -0.12; O 1.61 -0.94 0.89; Ti 2.82 0.26 -0.53; Ti 0.10 2.95 -0.50; Ti 1.72 -2.53 -0.32; Ti 1.09 -0.69 2.79; O -0.03 -3.07 0.27; O 1.06 1.19 2.83; O -0.72 1.11 -2.98; Ti -2.11 1.76 -2.00; O -2.35 -2.48 0.33; Ti -2.32 0.04 2.54; O -1.36 -2.22 -2.32"}, "highest_top": {"distance_from_the_lowest_site_Å": 5.9, "film's_bonds_changed_since_then": {"broken": {"Ti–O": 5}, "made": {"Ti–O": 2}}, "neighbours_Å": "O 1.78, O 1.84, O 1.90, O 1.90", "guest's_Bader_charge_e": 1.73, "cell's_moment_μB": 5.0, "guest's_Hirshfeld_moment_μB": 3.88, "lowest_empty_level": {"over_the_film's_valence_edge_eV": 1.89, "share_on_the_guest": 0.71}, "film's_strain_energy_eV": 4.15, "atoms_within_3.6_Å_of_the_guest_xyz": "O 0.03 0.71 -1.64; O 1.40 -1.14 0.33; O -1.02 1.03 1.22; O -1.62 -0.99 -0.10; O 1.75 0.79 1.76; Ti -2.62 0.69 0.02; Ti 0.45 -2.44 1.29; Ti 1.65 0.13 -2.56; Ti 3.01 0.07 0.52; Ti -0.01 0.73 2.99; O 1.29 -1.64 -2.30; O 0.07 -1.30 2.83; O 0.63 3.15 0.10; O 3.12 0.30 -1.40; O -2.77 1.03 -1.79; O 0.12 -3.46 -0.35; Ti -1.29 0.76 -3.16; Ti -1.02 3.12 1.25; O -2.44 2.62 0.06"}, "hops": [{"top_eV": 1.97, "neighbours_at_the_top_Å": "O 1.82, O 1.92, O 1.99, O 2.09, O 2.39, O 2.58", "next_site_eV": 0.75, "neighbours_there_Å": "O 1.85, O 1.92, O 1.92, O 1.96, O 2.10", "guest_moves_Å": 3.8, "film's_largest_move_Å": 0.9, "lesser_sites_passed": 3}, {"top_eV": 1.66, "neighbours_at_the_top_Å": "O 1.84, O 1.84, O 1.94, O 2.05, O 2.05", "next_site_eV": 1.25, "neighbours_there_Å": "O 1.91, O 1.93, O 1.96, O 1.97, O 2.01, O 2.57", "guest_moves_Å": 2.1, "film's_largest_move_Å": 1.4, "lesser_sites_passed": 1}, {"top_eV": 2.01, "neighbours_at_the_top_Å": "O 1.90, O 1.98, O 2.06, O 2.07, O 2.11, O 2.42", "next_site_eV": 1.52, "neighbours_there_Å": "O 1.85, O 1.90, O 1.93, O 2.03, O 2.21", "guest_moves_Å": 2.1, "film's_largest_move_Å": 1.2, "lesser_sites_passed": 2}, {"top_eV": 2.12, "neighbours_at_the_top_Å": "O 1.78, O 1.84, O 1.90, O 1.90", "next_site_eV": 0.8, "neighbours_there_Å": "O 1.92, O 1.94, O 1.98, O 2.02, O 2.05", "guest_moves_Å": 5.4, "film's_largest_move_Å": 1.2, "lesser_sites_passed": 11}, {"top_eV": 1.92, "neighbours_at_the_top_Å": "O 1.86, O 1.87, O 1.90, O 2.29, O 2.38", "next_site_eV": 0.13, "neighbours_there_Å": "O 1.91, O 1.92, O 1.92, O 1.97", "guest_moves_Å": 4.0, "film's_largest_move_Å": 1.1, "lesser_sites_passed": 4}, {"top_eV": 1.55, "neighbours_at_the_top_Å": "O 1.85, O 1.92, O 1.94, O 2.42, O 2.42", "next_site_eV": 1.16, "neighbours_there_Å": "O 1.84, O 1.91, O 1.96, O 2.00, Ti 3.36", "guest_moves_Å": 2.8, "film's_largest_move_Å": 1.0, "lesser_sites_passed": 3}], "film's_bonds_changed_at_the_end": {"broken": {"Ti–O": 6}, "made": {"Ti–O": 4}}, "lasting_change_in_the_film_eV": -0.52}}, "cell 2": {"search": "4 paths that a learned potential proposed, 253 pulls and 10 bands met 123 sites and 33 converged saddles, in 8,903 force calls, of which the last 3,638 gained little or nothing.", "barrier_eV": {"r²SCAN": 2.34, "r²SCAN+rVV10": 2.36, "PBEsol": 2.26, "HSE06": 2.43, "DD-PBE0": 2.32}, "r²SCAN": {"lowest_site": {"film's_bonds_changed": {"broken": {"Ti–O": 4}, "made": {"Ti–O": 3}}, "neighbours_Å": "O 1.87, O 1.90, O 1.97, O 1.97, O 2.06", "guest's_Bader_charge_e": 1.86, "cell's_moment_μB": 5.0, "guest's_Hirshfeld_moment_μB": 4.03, "highest_filled_level": {"over_the_film's_valence_edge_eV": 0.23, "share_on_the_guest": 0.31}, "lowest_empty_level": {"over_the_film's_valence_edge_eV": 2.06, "share_on_the_guest": 0.63}, "film's_strain_energy_eV": 3.38, "atoms_within_3.6_Å_of_the_guest_xyz": "O 0.76 -1.19 1.23; O 1.57 1.02 -0.34; O -0.49 -0.09 -1.90; O -1.81 -0.19 0.76; O -0.31 1.73 1.08; Ti -2.21 1.82 0.37; O -1.25 2.43 -1.15; O 2.09 -1.08 -1.98; Ti 1.60 2.50 0.88; Ti -2.56 -1.84 0.87; Ti -1.81 1.14 -2.50; Ti 3.09 0.18 -1.20; Ti 2.53 -0.78 2.02; O 2.41 1.18 2.08; Ti 0.65 -1.18 -3.12; O -2.02 -2.70 -0.65; O -3.18 0.96 -1.03; Ti 0.31 -3.00 1.94"}, "highest_top": {"distance_from_the_lowest_site_Å": 8.2, "film's_bonds_changed_since_then": {"broken": {"Ti–O": 3}, "made": {"Ti–O": 1}}, "neighbours_Å": "O 1.91, O 1.98, O 1.98, O 2.10, O 2.25, O 2.31", "guest's_Bader_charge_e": 1.84, "cell's_moment_μB": 5.0, "guest's_Hirshfeld_moment_μB": 4.05, "highest_filled_level": {"over_the_film's_valence_edge_eV": -0.15, "share_on_the_guest": 0.27}, "lowest_empty_level": {"over_the_film's_valence_edge_eV": 1.48, "share_on_the_guest": 0.82}, "film's_strain_energy_eV": 4.65, "atoms_within_3.6_Å_of_the_guest_xyz": "O -0.28 -1.74 -0.72; O 0.27 1.91 0.45; O -0.96 0.85 -1.51; O -1.13 -1.07 1.41; O 1.35 -0.04 1.80; O 1.43 -0.30 -1.78; Ti 0.79 1.62 2.19; Ti 0.12 -2.73 0.79; Ti 0.27 0.72 -2.96; Ti 1.07 -2.10 -2.04; Ti -0.42 2.99 -1.04; O -1.13 1.30 2.74; O -0.75 -1.17 -3.08; O -2.88 -1.09 -1.44; Ti -2.93 0.90 -1.48; O 0.99 2.38 -2.27; O -2.28 2.56 -0.65; Ti -2.07 -0.46 2.86; O 1.60 -3.18 -0.30"}, "hops": [{"top_eV": 2.27, "neighbours_at_the_top_Å": "O 1.88, O 1.93, O 1.95, O 1.98", "next_site_eV": 1.75, "neighbours_there_Å": "O 1.87, O 1.95, O 2.01, O 2.04, O 2.05", "guest_moves_Å": 3.8, "film's_largest_move_Å": 0.9, "lesser_sites_passed": 4}, {"top_eV": 2.33, "neighbours_at_the_top_Å": "O 1.81, O 1.98, O 2.04, O 2.13, O 2.38", "next_site_eV": 0.55, "neighbours_there_Å": "O 1.84, O 2.01, O 2.01, O 2.06, O 2.17", "guest_moves_Å": 3.8, "film's_largest_move_Å": 0.9, "lesser_sites_passed": 2}, {"top_eV": 2.14, "neighbours_at_the_top_Å": "O 1.84, O 1.85, O 1.87, O 2.54, O 2.54", "next_site_eV": 1.76, "neighbours_there_Å": "O 1.86, O 1.90, O 1.94, O 2.10, O 2.15", "guest_moves_Å": 5.0, "film's_largest_move_Å": 1.4, "lesser_sites_passed": 5}, {"top_eV": 2.34, "neighbours_at_the_top_Å": "O 1.91, O 1.98, O 1.98, O 2.10, O 2.25, O 2.31", "next_site_eV": 1.12, "neighbours_there_Å": "O 1.83, O 1.92, O 1.97, O 2.00, O 2.24", "guest_moves_Å": 1.1, "film's_largest_move_Å": 1.2}, {"top_eV": 1.69, "neighbours_at_the_top_Å": "O 1.80, O 1.86, O 1.91, O 2.12", "next_site_eV": 0.91, "neighbours_there_Å": "O 1.86, O 1.99, O 1.99, O 2.02, O 2.04, O 2.21", "guest_moves_Å": 2.6, "film's_largest_move_Å": 2.2, "lesser_sites_passed": 1}, {"top_eV": 2.03, "neighbours_at_the_top_Å": "O 1.82, O 1.87, O 1.87, O 1.98", "next_site_eV": 1.5, "neighbours_there_Å": "O 1.90, O 1.92, O 1.93, O 2.02, O 2.04, O 2.16", "guest_moves_Å": 2.1, "film's_largest_move_Å": 1.1, "lesser_sites_passed": 1}], "film's_bonds_changed_at_the_end": {"broken": {"Ti–O": 6}, "made": {"Ti–O": 7}}, "lasting_change_in_the_film_eV": 0.1}}, "cell 3": {"search": "18 paths that a learned potential proposed, 433 pulls and 27 bands met 190 sites and 78 converged saddles, in 17,910 force calls, of which the last 3,612 gained little or nothing. It had gone on from a lower site that was found after it first ended.", "barrier_eV": {"r²SCAN": 2.24, "r²SCAN+rVV10": 2.24, "PBEsol": 1.97, "HSE06": 2.53, "DD-PBE0": 2.36}, "r²SCAN": {"lowest_site": {"film's_bonds_changed": {"broken": {"Ti–O": 8}, "made": {"Ti–O": 6}}, "neighbours_Å": "O 1.86, O 1.89, O 1.98, O 1.98, O 1.99", "guest's_Bader_charge_e": 1.9, "cell's_moment_μB": 5.0, "guest's_Hirshfeld_moment_μB": 4.04, "highest_filled_level": {"over_the_film's_valence_edge_eV": 0.31, "share_on_the_guest": 0.33}, "lowest_empty_level": {"over_the_film's_valence_edge_eV": 2.27, "share_on_the_guest": 0.71}, "film's_strain_energy_eV": 4.3, "atoms_within_3.6_Å_of_the_guest_xyz": "O 0.62 1.23 -1.26; O 1.33 0.09 1.34; O -1.70 0.18 -1.00; O 0.29 -1.75 -0.88; O -1.39 0.25 1.40; Ti -3.12 -0.06 0.28; O -2.50 -2.05 -0.06; Ti 2.00 1.15 -2.34; Ti -1.53 -2.47 -1.67; Ti 1.44 -1.02 2.99; Ti -2.06 0.66 -2.75; Ti 2.93 1.14 1.54; Ti 1.37 -2.35 -2.24; O 3.27 0.28 -1.40; O -0.45 -1.51 3.20; O 1.36 -0.74 -3.22; O -0.09 2.83 2.19"}, "highest_top": {"distance_from_the_lowest_site_Å": 10.7, "film's_bonds_changed_since_then": {"broken": {"Ti–O": 8}, "made": {"Ti–O": 10}}, "neighbours_Å": "O 1.79, O 1.84, O 1.93, O 1.95, O 2.56", "guest's_Bader_charge_e": 1.78, "cell's_moment_μB": 5.0, "guest's_Hirshfeld_moment_μB": 3.95, "highest_filled_level": {"over_the_film's_valence_edge_eV": 0.09, "share_on_the_guest": 0.33}, "lowest_empty_level": {"over_the_film's_valence_edge_eV": 1.94, "share_on_the_guest": 0.64}, "film's_strain_energy_eV": 4.43, "atoms_within_3.6_Å_of_the_guest_xyz": "O -1.34 -0.59 -1.03; O 1.52 -0.61 -0.85; O -0.29 -0.05 1.91; O 0.91 1.72 0.19; O -2.14 1.26 0.63; Ti -0.82 1.85 1.80; O 1.01 -2.25 1.30; Ti 2.67 0.84 -0.27; O -1.08 2.19 -1.55; Ti -3.00 -0.48 0.14; Ti 1.89 -2.48 -0.85; Ti 0.05 -1.66 2.83; Ti -1.45 -2.31 -1.90; Ti 0.45 3.16 -1.13; O 3.23 -0.05 1.17; O 0.25 -3.35 -1.11; O -2.72 -2.32 -0.27"}, "hops": [{"top_eV": 1.97, "neighbours_at_the_top_Å": "O 1.82, O 1.85, O 1.85, O 2.41, O 2.47", "next_site_eV": 1.46, "neighbours_there_Å": "O 1.96, O 1.97, O 1.98, O 2.03, O 2.05, O 2.38", "guest_moves_Å": 2.3, "film's_largest_move_Å": 2.0, "lesser_sites_passed": 3}, {"top_eV": 2.22, "neighbours_at_the_top_Å": "O 1.85, O 1.86, O 1.87, O 2.32, O 2.50", "next_site_eV": 1.0, "neighbours_there_Å": "O 1.93, O 1.96, O 1.98, O 2.02, O 2.14, O 2.21", "guest_moves_Å": 2.7, "film's_largest_move_Å": 0.8, "lesser_sites_passed": 1}, {"top_eV": 2.17, "neighbours_at_the_top_Å": "O 1.90, O 1.91, O 1.93, O 1.98, O 2.43, O 2.50", "next_site_eV": 0.88, "neighbours_there_Å": "O 1.85, O 1.95, O 1.96, O 1.96, O 1.97", "guest_moves_Å": 2.4, "film's_largest_move_Å": 2.2, "lesser_sites_passed": 7}, {"top_eV": 1.53, "neighbours_at_the_top_Å": "O 1.81, O 1.86, O 2.01, O 2.10, O 2.50, O 2.50", "next_site_eV": 0.48, "neighbours_there_Å": "O 1.92, O 1.97, O 2.03, O 2.06, O 2.14, O 2.15", "guest_moves_Å": 2.7, "film's_largest_move_Å": 1.2, "lesser_sites_passed": 1}, {"top_eV": 1.22, "neighbours_at_the_top_Å": "O 1.85, O 1.86, O 1.91, O 1.93, O 2.35", "next_site_eV": 0.62, "neighbours_there_Å": "O 1.93, O 1.94, O 1.94, O 2.03, O 2.05, O 2.20", "guest_moves_Å": 2.3, "film's_largest_move_Å": 0.5}, {"top_eV": 2.24, "neighbours_at_the_top_Å": "O 1.79, O 1.84, O 1.93, O 1.95, O 2.56", "next_site_eV": 1.99, "neighbours_there_Å": "O 1.82, O 1.86, O 1.89, O 2.01, O 2.22", "guest_moves_Å": 3.6, "film's_largest_move_Å": 1.6, "lesser_sites_passed": 3}], "film's_bonds_changed_at_the_end": {"broken": {"Ti–O": 8}, "made": {"Ti–O": 11}}, "lasting_change_in_the_film_eV": -0.62}}}, "doubts": ["Some of these results are doubtful; see the notes after them."], "notes_on_the_results": {"doubts": ["In cell 1 the guest leaves the film damaged, so a lower way probably exists, which may be a collective one."]}, "run_times": ["further relaxations at one charge, in r²SCAN at the searches' cutoff, in our DFT code, 3 runs (109 atoms): 118 to 143 s each on one H100.", "a stretch of the search for hops, in r²SCAN at the searches' cutoff, in our DFT code, 9 runs (109 atoms): 599 to 1,316 s each on one H100.", "searches for saddles and their ends with a learned potential, and not DFT, 8 runs (109 atoms): 461 to 672 s each on one shared H100.", "saddles from proposed paths, in r²SCAN at the searches' cutoff, in our DFT code, 4 runs (109 atoms): 145 to 384 s each on one H100.", "bands that could complete a lower chain, in r²SCAN at the searches' cutoff, in our DFT code, 3 runs (109 atoms): 27 to 49 s each on one H100.", "single points in r²SCAN, with the search for lower states, in our DFT code, 13 runs (108 to 109 atoms): 82 to 972 s each on 8 vCPUs (AMD EPYC 9755).", "single points in r²SCAN, then r²SCAN+rVV10, then PBEsol, with the search for lower states, in our DFT code, 9 runs (109 atoms): 282 to 462 s each on 8 vCPUs (AMD EPYC 9755).", "single points in HSE06, then DD-PBE0, with the search for lower states, in our DFT code, 9 runs (109 atoms): 28 to 37 s each on one H100.", "relaxations of the film with the guest taken out, in r²SCAN at the searches' cutoff, in our DFT code, 4 runs (108 atoms): 195 to 534 s each on 4 vCPUs (AMD EPYC 9755)."]}